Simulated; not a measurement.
{"formula": "Th2Rh5Ge2", "space_group": "P4/mmm", "property": "electric field gradients and quadrupole couplings", "method": {"name": "r²SCAN", "program": "dft", "known_error": "In our tests on 74 crystals, 83 quadrupole couplings of various elements lay typically 10% from the measured ones, and within 25% four times in five, though small ones can be far off."}, "notes": ["The gradients are for atoms at rest. Vzz is the tensor's principal value of largest size. A coupling is the size of eQVzz/h, for the isotope's tabulated quadrupole moment Q (Stone, IAEA, INDC(NDS)-0833, 2021). A site's number counts its element's sites in the structure's order.", "Spin–orbit coupling is left out, which can move the gradients at and beside Th. In our tests it moved some heavy elements' by next to nothing, and Bi's in Bi₂Se₃ by over half.", "We haven't compared a gradient at Th1 and Th2 with measurement, so the known error doesn't cover it."], "values": {"sites": {"Th1": {"Vzz_1e21_V_per_m2": -5.66, "asymmetry": 0.0, "isotope": "229Th", "quadrupole_coupling_size_MHz": 425, "highest_NQR_line_MHz": 128}, "Th2": {"Vzz_1e21_V_per_m2": -42.1, "asymmetry": 0.0, "isotope": "229Th", "quadrupole_coupling_size_MHz": 3166, "highest_NQR_line_MHz": 950}, "Rh1": {"Vzz_1e21_V_per_m2": -10.1, "asymmetry": 0.0}, "Rh2": {"Vzz_1e21_V_per_m2": -5.49, "asymmetry": 0.46}, "Ge": {"Vzz_1e21_V_per_m2": 7.23, "asymmetry": 0.0, "Vzz_axis": "along c (towards a neighbouring Ge)", "isotope": "73Ge", "quadrupole_coupling_size_MHz": 34.3, "highest_NQR_line_MHz": 5.71}}}, "structure": {"cell": {"a": 4.226, "c": 8.993}, "sites": [["Th", "1a", 0, 0, 0], ["Th", "1b", 0, 0, 0.5], ["Rh", "1c", 0.5, 0.5, 0], ["Rh", "4i", 0, 0.5, 0.2317], ["Ge", "2h", 0.5, 0.5, 0.3562]], "relaxed_in": "r²SCAN", "starting_structure": "a calculated one from the Alexandria database"}, "ground_state": {"method": "r²SCAN", "program": "dft", "energy_above_hull_meV_per_atom": 0, "magnetic_order": "none"}, "notes_on_the_results": {"notes": ["By Löwdin's projections, Ge's p orbital along the axis of Vzz holds 0.92 electrons, and the two across it 1.00 each on average. These counts move charge from anions to cations, so they compare only between sites with like neighbours, and to about 0.03 electron. In our tests an imbalance of under 0.2 electron followed the gradient poorly.", "At Th1, Th2, Rh1 and Rh2, a coarser mesh of k-points may change the gradient by up to a quarter, or by 0.04 × 10²¹ V/m² where it is small."]}, "run_times": {"this_property": ["r²SCAN single point with electric field gradients (9 atoms, 2,352 k-points): 27 s on 16 vCPUs (Intel Xeon).", "r²SCAN single point with electric field gradients (9 atoms, 1,152 k-points): 42 s on 4 vCPUs (Intel Xeon).", "r²SCAN single point (9 atoms, 576 k-points): 50 s on 4 vCPUs (Intel Xeon).", "Together these used 13 vCPU-minutes."]}}